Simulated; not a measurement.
{"material": "amorphous GeO₂", "defect": "N in place of O", "method": "These results are calculated by density functional theory, in the hybrid HSE06 unless a key names another functional. The film is modelled by 6 periodic cells, with no surface, which were chosen from 11 for a low energy and a wide gap. First the learned potential PET-MAD-S 1.6 quenched them from the melt at about 60 K/ps, with springs to keep hot anions from pairing. r²SCAN then aged each by keeping whichever of over 100 local disturbances lowered it, and r²SCAN+rVV10 relaxed it to zero stress. Plain r²SCAN then relaxed its atoms once more. Each site is a random O atom of a cell. The film only relaxes about the defect, and isn't melted or annealed with it, so an impurity that was there during growth may be bonded otherwise. Our plane-wave PAW DFT code relaxed each charge at fixed volume and spin, first in r²SCAN (500 eV) from distorted starts and from the neighbouring charges' structures, and then in HSE06 (450 eV) from the best of those, at the k-point (¼, ¼, ¼), with Γ too for the band edges. Spin–orbit coupling and zero-point motion are left out. Charged cells have Kumagai and Oba's correction, and vertical levels that of Gake et al., both in our own code, with the film's dielectric constants from perturbation theory in r²SCAN, at Γ in one to three of its cells.", "known_error": "In our tests, mostly on vacancies, H and main-group guests in oxides and nitrides, a site's thermodynamic level in HSE06 moved by 0.05 eV in VASP at the same structures (root mean square), by 0.2 in a cell four times as large, and by 0.2 with 60% more starts, which moved a mean of six sites by 0.1. Most hardly moved, and a few by 1 eV or more. Those starts moved HSE06's vertical levels by 0.4 eV, and formation energies in both HSE06 and r²SCAN by 0.2, apart from two sites in Si₃N₄. Where we compared them, HSE06's gaps of such cells lay from about 1.5 eV under measured ones (SiO₂ and AlN) to about 1 over (Nb₂O₅), so whether a level near an edge is in a real film's gap isn't settled.", "check_against_measurements": "In HSE06, eleven vertical levels in amorphous oxides were 0.9 eV from measured absorption, photoemission and detrapping energies (root mean square), which misses our bar of 0.6, though an absorption also has the attraction that these leave out. The error in a change was 1.2 eV, against 2.1 for predicting none. HSE06's thermodynamic levels in two silicate glasses failed against redox potentials in melts: under 80% of pairs were in order, and changes were worse than predicting none. A melt compensates each charge and these cells don't, and the errors follow the defect's charge, by about 1 eV for each unit.", "definitions": "A level is the Fermi level at which two relaxed charges are equal in energy, whatever barrier lies between them. A vertical level keeps the atoms of its first charge, and has no attraction between electron and hole. Each method's edges are its own highest filled and lowest empty levels of the same cell with nothing added. They can be tail states, and they and the film's own traps can lie on the miscoordinated atoms that a fast quench leaves. U is the level at which a charge gains an electron less that at which it loses one. It is given only at sites where every carrier is on or beside the defect, so its mean needn't be the difference of the mean levels. A carrier counts as spread if under about half of it lies in a sphere of 15 atoms' volume. So small a cell can't hold a shallow, hydrogen-like state. A state with no unpaired electron is spin-restricted. Each method has its own state of each charge, which is the lowest that it found, except that one with a spread carrier has to be 0.7 eV lower to count, and one with a carrier trapped elsewhere 0.5 eV. Charges that weren't tried can be lower, as the film itself can trap further carriers. A bond is any contact within 0.45 Å of the covalent radii's sum that no third atom bridges at over 80°. Formation energies have the Fermi level at the method's own valence edge, and exchange atoms with N₂ molecules and O₂ molecules. They leave out what the glass itself gained, where undoing the defect shows a gain. An atom's spin or share is that in its Voronoi cell.", "charges_tried": ["+1", "0", "−1"], "site": "3 of 6", "place_angstrom": [4.43, 10.92, 8.32], "bonds_of_the_O_that_was_there_in_r2scan": "Ge at 1.76, Ge at 1.77 Å", "the_host_cells_atoms_by_number_of_bonds_in_r2scan": {"Ge": {"4": 36}, "O": {"2": 72}}, "structure_before_relaxing_made_from_the_r2scan_host": {"lattice_angstrom": [[11.871, 0.337, -0.143], [0.337, 11.503, -0.163], [-0.143, -0.163, 11.832]], "positions_angstrom": {"Ge1": [6.49, 5.72, 2.57], "Ge2": [10.63, 5.95, 10.09], "Ge3": [8.64, 4.11, 6.23], "Ge4": [8.66, 0.97, 2.35], "Ge5": [1.53, 6.76, 9.7], "Ge6": [4.38, 7.47, 6.93], "Ge7": [0.75, 2.35, 8.6], "Ge8": [7.07, 1.89, 9.2], "Ge9": [2.0, 2.02, 1.75], "Ge10": [11.28, 3.76, 1.53], "Ge11": [10.43, 9.79, 6.23], "Ge12": [10.94, 9.11, 3.03], "Ge13": [4.74, 0.14, 9.96], "Ge14": [5.95, 2.52, 6.36], "Ge15": [2.96, 2.74, 10.77], "Ge16": [10.2, 1.43, 7.1], "Ge17": [7.87, 9.61, 2.32], "Ge18": [10.35, 2.69, 4.35], "Ge19": [2.46, -0.08, 8.07], "Ge20": [8.98, 5.79, 0.71], "Ge21": [9.36, 3.16, 10.89], "Ge22": [9.09, 7.11, 7.65], "Ge23": [11.99, 11.28, 1.02], "Ge24": [6.32, 7.17, 9.45], "Ge25": [1.17, 9.81, 10.39], "Ge26": [5.7, 9.36, 11.66], "Ge27": [5.48, 4.32, 10.56], "Ge28": [6.53, 2.87, 1.51], "Ge29": [1.08, 4.96, 7.02], "Ge30": [4.41, 2.28, 3.77], "Ge31": [5.75, 7.99, 4.33], "Ge32": [1.73, 9.08, 6.42], "Ge33": [0.99, 6.77, 4.46], "Ge34": [3.48, 6.62, 2.73], "Ge35": [3.84, 4.47, 5.81], "Ge36": [3.2, 8.12, 0.17], "O37": [11.49, 7.48, 3.33], "O38": [11.06, 1.67, 5.58], "O39": [2.1, 1.61, 7.77], "O40": [6.76, 9.13, 3.55], "O41": [5.52, 8.43, 6.01], "O42": [2.46, 7.19, 1.43], "O43": [9.08, 2.77, 7.31], "O44": [4.82, 8.44, 0.72], "O45": [2.28, 10.72, 6.39], "O46": [10.09, 0.27, 1.73], "O47": [4.38, 3.99, 4.21], "O48": [9.88, 4.24, 5.01], "O49": [7.93, 7.46, 8.9], "O50": [0.08, 3.75, 7.76], "O51": [7.67, 6.58, 1.54], "O52": [3.05, 7.05, 10.5], "O53": [8.33, 4.36, -0.11], "O54": [6.54, 6.42, 4.16], "O55": [0.44, 5.8, 10.69], "O56": [4.79, 3.66, 7.03], "O57": [0.74, 8.33, 9.57], "O58": [7.11, 3.57, 5.57], "O59": [8.68, 1.9, 9.9], "O60": [10.59, 2.71, 0.29], "O61": [4.82, 10.84, 11.33], "O62": [7.86, 1.84, 1.06], "O63": [2.23, 5.81, 3.68], "O64": [4.19, 7.98, 3.56], "O65": [1.06, 0.57, 1.58], "O66": [0.29, 6.03, 5.89], "O67": [5.19, 6.67, 8.23], "O68": [9.32, 8.48, 6.59], "O69": [6.66, 1.46, 7.54], "O70": [6.44, 0.49, 10.02], "O71": [2.78, 1.84, 3.31], "O72": [0.3, 9.51, 2.17], "O73": [10.33, 5.21, 1.71], "O74": [7.35, 9.62, 0.65], "O75": [1.84, 11.0, 9.33], "O76": [2.95, 8.32, 7.47], "O77": [11.46, 2.91, 3.05], "O78": [10.56, 6.72, 8.52], "O79": [6.13, 5.95, 10.69], "O80": [3.72, 4.3, 10.41], "O81": [9.85, 11.31, 6.92], "O82": [3.98, 1.7, 9.82], "O83": [1.92, 5.91, 8.23], "O84": [11.67, 10.81, 11.13], "O85": [1.7, 8.34, 4.85], "O86": [10.59, 10.02, 4.5], "O87": [3.21, 2.17, 0.51], "O88": [3.9, 6.21, 5.83], "O89": [6.46, 3.53, 9.34], "O90": [1.13, 3.53, 1.41], "O91": [9.57, 6.65, 11.31], "O92": [7.99, 11.25, 2.85], "O93": [11.98, 9.39, 6.93], "O94": [5.69, 3.48, 0.15], "O95": [11.3, 1.53, 8.46], "O96": [8.88, 1.99, 3.73], "O97": [5.07, 1.51, 5.2], "O98": [4.82, 5.72, 2.0], "O99": [5.89, 8.75, 10.04], "O100": [9.41, 8.8, 2.23], "O101": [2.19, 4.01, 6.08], "O102": [1.3, 2.78, 10.2], "O103": [5.44, 1.89, 2.43], "O104": [2.25, 9.48, 11.74], "O105": [10.28, 4.25, 9.87], "O106": [7.13, 4.12, 2.59], "O107": [8.41, 5.7, 6.88], "N108": [4.43, 10.92, 8.32]}}, "gap_in_hse06_ev": 5.15, "gap_in_r2scan_ev": 3.84, "levels": [{"charges": "+1/0", "above_valence_edge_in_hse06_ev": 1.27, "below_conduction_edge_in_hse06_ev": 3.88, "above_valence_edge_in_r2scan_ev": 0.45}, {"charges": "0/−1", "above_valence_edge_in_hse06_ev": 3.43, "below_conduction_edge_in_hse06_ev": 1.72, "above_valence_edge_in_r2scan_ev": 2.53}], "vertical_levels": [{"from_charge": "+1", "to_charge": "0", "above_valence_edge_in_hse06_ev": 2.92, "below_conduction_edge_in_hse06_ev": 2.23}, {"from_charge": "0", "to_charge": "+1", "above_valence_edge_in_hse06_ev": -0.06, "below_conduction_edge_in_hse06_ev": 5.21, "notes_on_hse06": ["Here it lies within the valence band."]}, {"from_charge": "0", "to_charge": "−1", "above_valence_edge_in_hse06_ev": 4.65, "below_conduction_edge_in_hse06_ev": 0.5}, {"from_charge": "−1", "to_charge": "0", "above_valence_edge_in_hse06_ev": 2.24, "below_conduction_edge_in_hse06_ev": 2.91}], "u_by_charge_in_hse06_ev": {"0": 2.16}, "states_in_hse06": [{"charge": "+1", "unpaired_electrons": 2, "carriers": "on or beside the defect", "lowest_of_the_charges_tried_at_fermi_levels": "below 1.27 eV", "formation_energy_in_hse06_ev": 3.34, "formation_energy_in_r2scan_ev": 4.05, "correction_included_in_hse06_ev": 0.31, "bonds_of_the_added_N": "Ge at 1.94, Ge at 1.95 Å", "atoms_with_most_spin": [{"atom": "N108", "spin": 1.75}, {"atom": "O82", "spin": 0.12, "from_the_added_atom_angstrom": 2.4, "bonds": "Ge at 1.72, Ge at 1.78 Å"}], "other_minima": [{"uncorrected_energy_over_this_in_hse06_ev": 0.13, "unpaired_electrons": 0}, {"uncorrected_energy_over_this_in_hse06_ev": 0.4, "unpaired_electrons": 2}], "unpaired_electrons_tried_in_either_method": [0, 2], "starts": {"HSE06": 3, "r²SCAN": 12}, "largest_force_ev_per_angstrom": 0.018, "relaxed_positions_of_atoms_that_moved_over_0.15_angstrom": {"Ge13": [4.84, 0.21, 10.2], "Ge19": [2.27, -0.01, 7.96], "O61": [4.88, 10.82, 11.47]}}, {"charge": "0", "unpaired_electrons": 1, "carriers": "on or beside the defect", "lowest_of_the_charges_tried_at_fermi_levels": "above 1.27 eV and below 3.43 eV", "formation_energy_in_hse06_ev": 4.6, "formation_energy_in_r2scan_ev": 4.5, "bonds_of_the_added_N": "Ge at 1.85, Ge at 1.86 Å", "atoms_with_most_spin": [{"atom": "N108", "spin": 0.93}], "unpaired_electrons_tried_in_either_method": [1], "starts": {"HSE06": 1, "r²SCAN": 14}, "largest_force_ev_per_angstrom": 0.033, "relaxed_positions_of_atoms_that_moved_over_0.15_angstrom": {"N108": [4.54, 10.85, 8.2]}}, {"charge": "−1", "unpaired_electrons": 0, "lowest_of_the_charges_tried_at_fermi_levels": "above 3.43 eV", "formation_energy_in_hse06_ev": 8.03, "formation_energy_in_r2scan_ev": 7.03, "correction_included_in_hse06_ev": 0.29, "bonds_of_the_added_N": "Ge at 1.75, Ge at 1.76 Å", "unpaired_electrons_tried_in_either_method": [0], "starts": {"HSE06": 1, "r²SCAN": 7}, "largest_force_ev_per_angstrom": 0.021, "relaxed_positions_of_atoms_that_moved_over_0.15_angstrom": {"Ge13": [4.77, 0.0, 9.84], "Ge19": [2.58, -0.16, 8.02], "O75": [1.73, 10.99, 9.2], "O82": [4.12, 1.66, 9.85], "O99": [6.04, 8.73, 10.12], "N108": [4.5, 10.7, 8.23]}}]}